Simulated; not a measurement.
{"formula": "Mn2Cm3Sb3O14", "space_group": "R-3m", "property": "electric field gradients and quadrupole couplings", "method": {"name": "r²SCAN+U (U = 1.7 eV on Mn)", "program": "dft", "known_error": "In our tests on 74 crystals, none a known magnet or with a U, 83 quadrupole couplings lay typically 10% from the measured ones, but small ones can be far off, and in four salts with nearly degenerate d orbitals Fe's Mössbauer splittings were mostly 1.6 to 3 times too large."}, "notes": ["The gradients are for atoms at rest. Vzz is the tensor's principal value of largest size. A coupling is the size of eQVzz/h, for the isotope's tabulated quadrupole moment Q (Stone, IAEA, INDC(NDS)-0833, 2021). A site's number counts its element's sites in the structure's order.", "Spin–orbit coupling is left out, which can move the gradients at and beside Cm and Sb. In our tests it moved some heavy elements' by next to nothing, and Bi's in Bi₂Se₃ by over half.", "The remaining notes are on the crystal's structure and ground state.", "Nearly all the compounds of Cm from which the hull is built are copies of like elements' compounds, so a missing competing phase is likelier than usual.", "In our tests on oxides, the gap in r²SCAN with a U missed measured ones by 0.5 eV on average, and was about as often too wide as too narrow.", "r²SCAN+U can choose the wrong magnetic order, or give one to a crystal that really has none."], "caution": "Some of these results are doubtful; see the notes after them.", "structure": {"cell": {"a": 7.487, "c": 17.613}, "sites": [["Mn", "3a", 0, 0, 0], ["Mn", "3b", 0, 0, 0.5], ["Cm", "9d", 0.5, 0, 0.5], ["Sb", "9e", 0.5, 0, 0], ["O", "6c", 0, 0, 0.115], ["O", "18h", 0.1325, 0.8675, 0.6859], ["O", "18h", 0.149, 0.851, 0.4429]], "relaxed_in": "r²SCAN+U (U = 1.7 eV on Mn)", "starting_structure": "a guess, made by putting other elements into another crystal's structure, with its cell estimated from like compounds, by learned potentials and a fit to DFT's volumes"}, "values": {"sites": {"Mn1": {"Vzz_1e21_V_per_m2": -13.1, "asymmetry": 0.0, "isotope": "55Mn", "quadrupole_coupling_size_MHz": 104, "highest_NQR_line_MHz": 31.3}, "Mn2": {"Vzz_1e21_V_per_m2": 4.34, "asymmetry": 0.0, "isotope": "55Mn", "quadrupole_coupling_size_MHz": 34.7, "highest_NQR_line_MHz": 10.4}, "Cm": {"Vzz_1e21_V_per_m2": null}, "Sb": {"Vzz_1e21_V_per_m2": -14.4, "asymmetry": 0.09, "Vzz_axis": "along c (towards a neighbouring O)", "isotope": "121Sb", "quadrupole_coupling_size_MHz": 189, "highest_NQR_line_MHz": 56.7}, "O1": {"Vzz_1e21_V_per_m2": 2.32, "asymmetry": 0.01, "isotope": "17O", "quadrupole_coupling_size_MHz": 1.43, "highest_NQR_line_MHz": 0.43}, "O2": {"Vzz_1e21_V_per_m2": 8.83, "asymmetry": 0.74, "isotope": "17O", "quadrupole_coupling_size_MHz": 5.47, "highest_NQR_line_MHz": 1.51}, "O3": {"Vzz_1e21_V_per_m2": 8.12, "asymmetry": 0.21, "isotope": "17O", "quadrupole_coupling_size_MHz": 5.03, "highest_NQR_line_MHz": 1.5}}}, "ground_state": {"method": "r²SCAN+U", "program": "dft", "energy_above_hull_meV_per_atom": 0, "magnetic_order": "ferrimagnetic", "kind_of_order_is_decided_in_this_method": false}, "notes_on_the_results": {"notes": ["In 10²¹ V/m², Vzz comes out as −28.1 (asymmetry 0.99) at Cm. That isn't given as a value, since the f shell may be partly filled, and this calculation can't be relied on for which of its orbitals are filled.", "Among the atoms of Sb, Vzz lies along 3 different directions.", "By Löwdin's projections, Sb's p orbital along the axis of Vzz holds 0.59 electrons, and the two across it 0.59 each on average. These counts move charge from anions to cations, so they compare only between sites with like neighbours, and to about 0.03 electron. In our tests an imbalance of under 0.2 electron followed the gradient poorly.", "The gradients are those of the magnetic state, whose order, uneven filling of the orbitals or slight distortion can give a site a gradient or an asymmetry that the structure's symmetry forbids. Where it makes a site's atoms differ, the largest is given. Vzz runs from −28.1 to +27.6 at Cm. An NQR line leaves out the hyperfine field of that order, which would split it.", "Where the asymmetry is near 1, Vzz's sign and axis say little.", "The remaining notes are on the crystal's structure and ground state.", "The magnetic order is undecided, since the lowest states are too close to rank with confidence."]}, "run_times": {"this_property": ["r²SCAN+U single point with electric field gradients (22 atoms, 5×5×5 k-mesh, spin-polarised): 67 s on 16 vCPUs (Intel Xeon).", "r²SCAN+U single point (22 atoms, 5×5×5 k-mesh, spin-polarised): 89 s on 16 vCPUs (Intel Xeon).", "Together these used 42 vCPU-minutes."]}}